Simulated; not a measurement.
{"property": "formation energy and charge levels of a defect in a 2D semiconductor or insulator", "host": "monolayer GaSe (GaSe type)", "formula": "GaSe", "defect": "an adatom of K", "symbol": "K_ad", "series": ["Adatoms on monolayer GaSe, with what is put in changing", "Monolayers with K as an adatom, with the host changing"], "method": "Plane-wave PAW DFT in our DFT code, on a free-standing monolayer that repeats only in its plane, with no symmetry and no vibrations. r²SCAN+rVV10 made 95 rough relaxations in a cell of 48 sites at one k-point, from different sites, remade bonds, random moves and net spins, and from the lowest neutral shapes among 120 relaxations in the learned potential PET-MAD and in another. r²SCAN+rVV10 relaxed the lowest few at each charge in the main cell of 144 sites at Γ, and HSE06, which has no dispersion here, relaxed the lowest few of those, and each charge's shape at the next. r²SCAN+rVV10 also tried HSE06's lowest. rev-vdW-DF2 relaxed only r²SCAN+rVV10's lowest, or failing that HSE06's. Each of these three functionals has its own lattice, which is held. Forces were brought under 0.025 eV/Å. The charges from −2 to +2 were tried. The screened hybrid is a single point on HSE06's structure. It is r²SCAN with a share of exact exchange that follows the sheet's calculated screening, from 13% at short range to 100% at long range. Spin–orbit coupling is only in the values that name it, which are single points with any moment along the normal. Each listed charge's lowest state in the main cell was tested by our DFT code's search for lower electronic states. A charged cell is corrected to a lone defect by our own form of the dielectric-slab correction (after Komsa and others, Phys. Rev. X 4, 031044), with r²SCAN+rVV10's static polarisabilities and the far atoms' potentials.", "lab_check_and_known_error": "This kind missed its lab check for levels, sites and ionisation energies, and passed it for the type of doping. The levels were measured by tunnelling in Mo and W dichalcogenides on substrates, while these sheets are free, and are themselves uncertain by 0.1 to 0.35 eV. With spin–orbit shifts added, HSE06's one-electron levels missed 21 measured depths by 0.30 eV on average (14% of the gap, against a mark of 10%), mostly by being shallower, and ordered 87% of clearly different pairs rightly. Its charge transition levels missed 12 by 0.29 eV (15%), the screened hybrid's by 0.27 (14%), and both ordered only 55% rightly. HSE06 had the measured type of doping in 24 of 26 cases, and the site, shape or spin in 10 of 14, some of them measured on thicker crystals, and two hosts' ionisation energies missed by 3% on average. Before doubtful measurements were set aside those were 25 of 29, 10 of 15 and, for three hosts, 6%. No formation energy was checked against a measurement. In r²SCAN+rVV10, and mostly in Mo and W dichalcogenides, a cell about twice as large moved formation energies and levels by 0.02 eV on average (under 1% of the mean energy or gap), though a shallow carrier's can move by 0.2. In that functional VASP repeated 49 formation energies to 0.02 eV on average (0.7% of their mean size), and 99 levels to under 0.01 eV (0.3% of the gap). In 59 cases from across this kind, a search with three times the starts found an HSE06 state that was over 0.1 eV lower (4% of a typical gap) at 10 of 195 charges, by up to 0.85 eV, though at none in a Mo or W dichalcogenide.", "definitions": "A defect counts as named while its guests stay near their sites and no other atom leaves its own by most of a bond. Other defects of the same atoms, such as swaps, weren't searched in full. Charge transition levels are thermodynamic, between the lowest shapes and spins found at each charge, and include the weakly screened energy of charging a sheet in vacuum. Of the band gaps, only the screened hybrid's and G₀W₀'s have that energy too, so a level just beyond another method's edge (a negative depth) can be inside a free sheet's gap. The screened hybrid's depths can be a few tenths of an eV too large, as its gap is mostly wider than G₀W₀'s and lacks spin–orbit coupling. A substrate or a dielectric would narrow the gap, and make donors and acceptors shallower. A carrier spreads over the cell if its mean weight on the outer half of the atoms is over 60% of that on all. A charge that is only such a carrier isn't counted, and a method that doesn't hold a charge has no value for its levels. A defect that is positive at mid-gap acts as a donor, and one that is negative as an acceptor, while a neutral one may still be a deep trap. There two charges are given where a level lies within 0.1 eV, and a neutral defect's spread carrier counts as given up. The screening length is 2π times the in-plane polarisability. One-electron levels are Kohn–Sham eigenvalues above that method's valence band, aligned by the far atoms with no charge correction. They're among the ten bands on either side of the last filled one, less those that spread over the cell. Without spin or spin–orbit coupling each holds two electrons. HSE06's solid reservoirs have r²SCAN+rVV10's cells, which are scaled to its own minimum unless they hold layers, chains or molecules. In a limit that is rich in one of the host's elements, the monolayer sets the other's, and no further compound is considered. A method in which the monolayer is unstable against its elements has no such limits. Heights count from the bent sheet, and nearest atoms are in Å from the defect's middle, with z along the normal. Moments are Hirshfeld's. A small v is a vacancy.", "notes": ["K_ad(0) is counted, in r²SCAN+rVV10 and the runs that start from it, with another shape. There: One K lies 2.35 Å beyond the sheet's outer plane of atoms, in a hollow, with 3 Se at 3.21 and 3.30 (×2) Å.", "K_ad(0) ended with another shape in rev-vdW-DF2 than it started with.", "At the charge +2, r²SCAN+rVV10 didn't hold a further hole at the defect.", "At the charge -2, r²SCAN+rVV10 didn't hold a further electron at the defect."], "host_values": {"lattice_constants_Å": {"HSE06": [3.776], "r²SCAN+rVV10": [3.751], "rev-vdW-DF2": [3.793]}, "bonds_in_HSE06_Å": {"Ga–Ga": [2.46], "Ga–Se": [2.47]}, "band_gap_eV": {"HSE06": 2.85, "screened hybrid": 3.74, "r²SCAN+rVV10": 2.59, "rev-vdW-DF2": 1.86, "r²SCAN+rVV10 with spin–orbit coupling": 2.57, "G₀W₀ from r²SCAN, on HSE06's structure": 3.68}, "valence_band_from_the_vacuum_eV": {"HSE06": -6.31, "screened hybrid": -6.79, "r²SCAN+rVV10": -6.08, "rev-vdW-DF2": -6.02, "r²SCAN+rVV10 with spin–orbit coupling": -6.06}, "static_screening_length_in_r²SCAN+rVV10_Å": 37.5, "carriers_trapped_by_the_perfect_sheet": {"about": "In the same cells and methods, the sheet with no defect was searched for a pair of holes or of electrons that traps itself, from joined atoms and broken bonds, and in HSE06 for a single carrier, from a few distortions. A positive depth means that they are lower trapped than in the band, and a negative one that the state is metastable. No barrier to trapping was calculated, and none of this was checked against a measurement.", "states": [{"carriers": "two electrons", "structure_in_HSE06": "One Ga lies 0.44 Å inwards and 0.91 Å sideways from a site of Ga, with 2 Ga at 2.42 and 2.65 Å and 2 Se at 2.49 Å. From it, that site's other neighbours are 1 Se at 3.48 Å. One Ga lies 0.45 Å inwards and 0.92 Å sideways from a site of Ga, with 2 Ga at 2.42 and 2.65 Å and 2 Se at 2.48 and 2.50 Å. From it, that site's other neighbours are 1 Se at 3.50 Å. Those two sites are 4.51 Å apart.", "transition": "(0/-2)", "below_the_conduction_band_eV": {"HSE06": -0.55, "screened hybrid": -0.11, "r²SCAN+rVV10": -0.57}}, {"carriers": "a hole", "structure_in_HSE06": "No bond is made or broken. The largest moment is 0.08 μB, on Se.", "transition": "(+1/0)", "above_the_valence_band_eV": {"HSE06": -0.27, "screened hybrid": 0.17}}, {"carriers": "two holes", "structure_in_HSE06": "Of the host's atoms, these have drawn apart: Ga–Ga from 2.46 to 4.26 Å.", "transition": "(+2/0)", "above_the_valence_band_eV": {"HSE06": -0.57, "screened hybrid": -0.21, "r²SCAN+rVV10": -0.91}}]}, "formation_energy_eV_per_formula_unit": {"HSE06": -1.42, "r²SCAN+rVV10": -1.26, "rev-vdW-DF2": -1.06}}, "formation_energy_when_neutral_eV": {"caution": "Some of these results are doubtful; see the notes after them.", "from bcc K": {"HSE06": -0.11, "r²SCAN+rVV10": -0.27, "rev-vdW-DF2": -0.69}, "notes_on_the_results": {"caution": ["A carrier spreads over the cell, so this value depends on the cell's size. In r²SCAN+rVV10 it moves by +0.03 eV from Γ to the zone's boundary. At the charge 0, r²SCAN+rVV10 has another shape or spin than HSE06, and rev-vdW-DF2 starts from that."]}}, "energy_released_as_the_free_neutral_atom_joins_the_sheet_eV": {"HSE06": 0.95, "r²SCAN+rVV10": 1.19, "rev-vdW-DF2": 1.52}, "charge_with_the_Fermi_level_at_mid_gap": {"HSE06": "+1", "screened hybrid": "+1", "r²SCAN+rVV10": "+1", "rev-vdW-DF2": "+1"}, "charges_stable_within_the_gap": {"HSE06": [1, 0, -1], "screened hybrid": [1, -1]}, "charge_transition_levels": [{"transition": "(+1/0)", "caution": "Some of these results are doubtful; see the notes after them.", "from_the_vacuum_eV": {"HSE06": -3.85, "screened hybrid": -3.8, "r²SCAN+rVV10": -3.86, "rev-vdW-DF2": -4.52, "r²SCAN+rVV10 with spin–orbit coupling": -3.86}, "above_the_valence_band_eV": {"HSE06": 2.46, "screened hybrid": 2.99, "r²SCAN+rVV10": 2.22, "rev-vdW-DF2": 1.5, "r²SCAN+rVV10 with spin–orbit coupling": 2.2}, "below_the_conduction_band_eV": {"HSE06": 0.39, "screened hybrid": 0.74, "r²SCAN+rVV10": 0.37, "rev-vdW-DF2": 0.36, "r²SCAN+rVV10 with spin–orbit coupling": 0.37}, "notes_on_the_results": {"caution": ["A carrier spreads over the cell, so this is a shallow, band-like level whose depth is mostly set by the cell's size, above all in the screened hybrid. In r²SCAN+rVV10 it moves by +0.03 eV from Γ to the zone's boundary. At the charge 0, r²SCAN+rVV10 has another shape or spin than HSE06, and rev-vdW-DF2 starts from that. In the screened hybrid the charge 0 is never the lowest (negative U)."]}}, {"transition": "(0/-1)", "caution": "Some of these results are doubtful; see the notes after them.", "from_the_vacuum_eV": {"HSE06": -3.78, "screened hybrid": -3.91, "r²SCAN+rVV10": -3.81, "rev-vdW-DF2": -3.6, "r²SCAN+rVV10 with spin–orbit coupling": -3.81}, "above_the_valence_band_eV": {"HSE06": 2.53, "screened hybrid": 2.89, "r²SCAN+rVV10": 2.27, "rev-vdW-DF2": 2.42, "r²SCAN+rVV10 with spin–orbit coupling": 2.25}, "below_the_conduction_band_eV": {"HSE06": 0.31, "screened hybrid": 0.85, "r²SCAN+rVV10": 0.32, "rev-vdW-DF2": -0.55, "r²SCAN+rVV10 with spin–orbit coupling": 0.32}, "notes_on_the_results": {"caution": ["A carrier spreads over the cell at one of the two charges, so this value depends on the cell's size. In r²SCAN+rVV10 it moves by +0.01 eV from Γ to the zone's boundary. At the charge 0, r²SCAN+rVV10 has another shape or spin than HSE06, and rev-vdW-DF2 starts from that. In the screened hybrid the charge 0 is never the lowest (negative U)."]}}, {"transition": "(+1/-1)", "from_the_vacuum_eV": {"HSE06": -3.82, "screened hybrid": -3.85, "r²SCAN+rVV10": -3.83, "rev-vdW-DF2": -4.06, "r²SCAN+rVV10 with spin–orbit coupling": -3.83}, "above_the_valence_band_eV": {"HSE06": 2.5, "screened hybrid": 2.94, "r²SCAN+rVV10": 2.25, "rev-vdW-DF2": 1.96, "r²SCAN+rVV10 with spin–orbit coupling": 2.22}, "below_the_conduction_band_eV": {"HSE06": 0.35, "screened hybrid": 0.8, "r²SCAN+rVV10": 0.34, "rev-vdW-DF2": -0.09, "r²SCAN+rVV10 with spin–orbit coupling": 0.34}}], "agreement_of_the_methods": "HSE06, r²SCAN+rVV10 and rev-vdW-DF2 agree on the sign of the formation energy from the elements, and span 0.58 eV, or 84% of the largest. HSE06, screened hybrid, r²SCAN+rVV10 and rev-vdW-DF2 agree on its charge at mid-gap. From the vacuum, the 4 functionals' (+1/0) levels span 0.72 eV, or 25% of HSE06's gap. From the vacuum, the 4 functionals' (0/-1) levels span 0.31 eV, or 11% of HSE06's gap. From the vacuum, the 4 functionals' (+1/-1) levels span 0.24 eV, or 8% of HSE06's gap.", "states": [{"charge": 1, "method": "HSE06", "net_spin_μB": 0, "structure": "One K lies 2.55 Å beyond the sheet's outer plane of atoms, in a hollow, with 3 Se at 3.38 Å.", "Bader_charges_e": ["K +0.91"], "one_electron_levels_in_the_gap_eV": {"HSE06": [], "r²SCAN+rVV10 with spin–orbit coupling": []}, "charge_correction_eV": 0.96, "nearest_atoms": ["K 0.00 0.00 4.89", "Se 1.87 1.09 2.31", "Se -0.01 -2.18 2.31", "Se -1.90 1.09 2.31", "Ga 1.90 -1.11 1.16", "Ga -0.02 2.21 1.16", "Ga -1.93 -1.11 1.16"], "next_states_found": [{"higher_by_eV": {"HSE06": 0.0}, "net_spin_μB": 0, "structure": "One K lies 2.58 Å beyond the sheet's outer plane of atoms, in line with a site of Ga along the normal, with 3 Se at 3.38 (×2) and 3.40 Å and 1 Ga at 3.80 Å."}]}, {"charge": 0, "method": "HSE06", "net_spin_μB": 1, "structure": "One K lies 2.45 Å beyond the sheet's outer plane of atoms, in a hollow, with 3 Se at 3.30 Å.", "Bader_charges_e": ["K +0.88"], "electrons_spread_over_the_cell": 1, "one_electron_levels_in_the_gap_eV": {"HSE06": [], "r²SCAN+rVV10 with spin–orbit coupling": ["1.94: filled", "2.46: empty"]}, "nearest_atoms": ["K 0.00 0.00 4.79", "Se 1.89 1.09 2.31", "Se -0.01 -2.18 2.31", "Se -1.90 1.09 2.31", "Ga 1.91 -1.11 1.16", "Ga -0.01 2.21 1.16", "Ga -1.92 -1.11 1.16"], "next_states_found": [{"higher_by_eV": {"HSE06": 0.01}, "net_spin_μB": 1, "structure": "One K lies 2.48 Å beyond the sheet's outer plane of atoms, in line with a site of Ga along the normal, with 3 Se at 3.31 (×2) and 3.33 Å and 1 Ga at 3.71 Å."}, {"higher_by_eV": {"HSE06": 0.04}, "net_spin_μB": 1, "structure": "One K lies 2.37 Å beyond the sheet's outer plane of atoms, in a hollow, with 3 Se at 3.21 and 3.31 (×2) Å. Of the host's atoms, these have drawn apart: Ga–Se from 2.47 to 3.03 Å."}]}, {"charge": -1, "method": "HSE06", "net_spin_μB": 0, "structure": "One Ga lies 1.11 Å sideways from a site of Ga, with 2 Se at 2.44 and 2.54 Å and 2 Ga at 2.49 and 2.52 Å. From it, that site's other neighbours are 1 Se at 3.44 Å. One K lies 2.38 Å beyond the sheet's outer plane of atoms, in a hollow, with 3 Se at 3.11, 3.22 and 3.24 Å and 1 Ga at 3.77 Å. Of the host's atoms, these have drawn apart: Ga–Se from 2.47 to 3.47 Å. The sheet bends by 0.2 Å across the cell.", "Bader_charges_e": ["Ga +0.58", "K +0.86"], "one_electron_levels_in_the_gap_eV": {"HSE06": ["0.05: filled, 76% on Se, 22% on Ga", "0.08: filled, 70% on Se, 30% on Ga", "0.16: filled, 64% on Se, 36% on Ga", "1.23: filled, 56% on Ga, 43% on Se"], "r²SCAN+rVV10 with spin–orbit coupling": ["0.06 (×2): filled", "0.14 (×2): filled", "0.20 (×2): filled", "1.20 (×2): filled"]}, "charge_correction_eV": 0.55, "nearest_atoms": ["Ga -1.03 1.37 1.35", "K 1.03 -1.37 4.87", "Ga -0.07 1.22 -0.94", "Se -1.44 -0.19 3.17", "Se -0.10 3.47 2.44", "Ga -3.52 1.59 1.05", "Se 2.03 0.20 2.38", "Se 0.17 -3.21 2.35", "Ga -1.75 -1.88 1.50", "Ga -1.90 4.65 1.28", "Ga 1.86 4.46 1.31", "Se -3.83 3.65 2.40", "Ga 2.04 -1.93 1.28", "Ga 3.90 1.24 1.33"], "next_states_found": [{"higher_by_eV": {"HSE06": 0.1}, "net_spin_μB": 0, "structure": "One Ga lies 0.51 Å inwards and 1.23 Å sideways from a site of Ga, with 3 Ga at 2.45 and 2.88 (×2) Å and 2 Se at 2.59 Å. From it, that site's other neighbours are 1 Se at 3.78 Å. One K lies 2.32 Å beyond the sheet's outer plane of atoms, in a hollow, with 3 Se at 3.15 and 3.25 (×2) Å."}]}], "lowest_neutral_shapes_of_the_search": [{"method": "r²SCAN+rVV10, roughly, in the small cell", "above_the_lowest_eV": 0.0, "net_spin_μB": 1, "structure": "One K lies 2.29 Å beyond the sheet's outer plane of atoms, in a hollow, with 3 Se at 3.18 and 3.24 (×2) Å. Of the host's atoms, these have drawn apart: Ga–Se from 2.46 to 3.01 Å."}, {"method": "r²SCAN+rVV10, roughly, in the small cell", "above_the_lowest_eV": 0.04, "net_spin_μB": 1, "structure": "One K lies 2.35 Å beyond the sheet's outer plane of atoms, in line with a site of Ga along the normal, with 3 Se at 3.19, 3.26 and 3.30 Å and 1 Ga at 3.59 Å."}, {"method": "r²SCAN+rVV10, roughly, in the small cell", "above_the_lowest_eV": 0.08, "net_spin_μB": 1, "structure": "One K lies 2.41 Å beyond the sheet's outer plane of atoms, in a hollow, with 3 Se at 3.21 (×2) and 3.25 Å."}], "run_times": ["r²SCAN+rVV10 single point in our DFT code (48 atoms): 17 s on 4 vCPUs (AMD EPYC).", "r²SCAN+rVV10 rough relaxations of the search, up to eight in turn, in our DFT code, 18 runs (49 atoms): 170 to 20,044 s each on 4 vCPUs (AMD EPYC, Intel Xeon).", "relaxations with a learned potential, and not DFT (49 atoms): 7 s on one shared H100.", "relaxations with the learned potential PET-MAD, and not DFT (49 atoms): 72 s on 16 vCPUs (AMD EPYC).", "r²SCAN+rVV10 single point in our DFT code, 5 runs (144 to 145 atoms): 64 to 221 s each on 16 vCPUs (AMD EPYC, AMD EPYC 9755, Intel Xeon 6975P-C).", "r²SCAN+rVV10 relaxation in our DFT code, 15 runs (145 atoms): 104 to 3,907 s each on 16 vCPUs (AMD EPYC, AMD EPYC 9755, Intel Xeon, Intel Xeon 6975P-C).", "HSE06 single point in our DFT code (144 atoms): 14 s on one H200.", "HSE06 relaxation in our DFT code, 10 runs (145 atoms): 14 to 47 s each on one H100.", "r²SCAN+rVV10 relaxation in our DFT code, in which at least one calculation stopped for want of memory (145 atoms): 1,393 s on 16 vCPUs (AMD EPYC 9755).", "r²SCAN+rVV10 relaxation in our DFT code (145 atoms): 30 s on one H100.", "HSE06 search for a lower electronic state in our DFT code, 6 runs (145 atoms): 43 to 56 s each on one H100.", "r²SCAN+rVV10 search for a lower electronic state in our DFT code, 6 runs (145 atoms): 345 to 531 s each on 16 vCPUs (AMD EPYC 9755, Intel Xeon 6975P-C).", "screened hybrid single point in our DFT code (144 atoms): 48 s on one H200.", "screened hybrid single point with a search for a lower electronic state in our DFT code, 3 runs (145 atoms): 61 to 219 s each on one H100.", "rev-vdW-DF2 single point in our DFT code (144 atoms): 47 s on 16 vCPUs (AMD EPYC).", "rev-vdW-DF2 relaxation with a search for a lower electronic state in our DFT code, 3 runs (145 atoms): 115 to 409 s each on 16 vCPUs (Intel Xeon 6975P-C).", "r²SCAN+rVV10 spin–orbit single point in our DFT code (144 atoms): 16 s on one H200.", "r²SCAN+rVV10 spin–orbit single point with a search for a lower electronic state in our DFT code, 3 runs (145 atoms): 16 to 47 s each on one H100."]}